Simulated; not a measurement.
{"formula": "Fe2Ni9Al", "space_group": "P4/mmm", "property": "plasma frequency and Fermi velocity", "method": {"name": "r²SCAN", "program": "The DFT code and BoltzTraP2 26.3.1", "known_error": "In our tests on 28 metals, its plasma frequencies missed the measured ones by 13% in the median and were mostly too high, most of all in the magnets Fe and FeSn, at 1.7 and 2.6 times the measured."}, "notes": ["BoltzTraP2 interpolated the bands from 371 irreducible k-points. The sums over the Fermi surface are at 300 K, without spin–orbit coupling. The plasma frequency is Drude's, unscreened. All electrons are taken to have one mean free path λ, which isn't calculated. Correlations that make electrons heavier are left out.", "These are the figures of the magnetic order that is given, and can change much with that order.", "The remaining notes are on the crystal's structure and ground state.", "r²SCAN can give a metal moments that are too large, or that the real one lacks, and can choose the wrong order."], "values": {"plasma_frequency_eV": 4.81, "rms_fermi_velocity_1e5_m_per_s": 4.52, "resistivity_times_mean_free_path_1e-16_ohm_m2": 12.4, "lowest_plasma_frequency_eV": 4.44, "highest_plasma_frequency_eV": 4.98, "resistivity_times_mean_free_path_along_best_axis_1e-16_ohm_m2": 11.7, "resistivity_times_mean_free_path_along_worst_axis_1e-16_ohm_m2": 14.3, "spin_polarisation_of_current_percent": 61}, "structure": {"cell": {"a": 3.52, "c": 10.552}, "sites": [["Fe", "2g", 0, 0, 0.3332], ["Ni", "1c", 0.5, 0.5, 0], ["Ni", "2e", 0, 0.5, 0.5], ["Ni", "2h", 0.5, 0.5, 0.3341], ["Ni", "4i", 0, 0.5, 0.1693], ["Al", "1a", 0, 0, 0]], "relaxed_in": "r²SCAN", "starting_structure": "a calculated one from the Alexandria database"}, "ground_state": {"method": "r²SCAN", "program": "dft", "energy_above_hull_meV_per_atom": 0, "magnetic_order": "ferromagnetic"}, "notes_on_the_results": {"notes": ["The plasma frequency is 4.98 eV in the ab plane and 4.44 along c, with a root mean square of 4.81.", "The resistivity times λ is 11.7 × 10⁻¹⁶ Ω m² in the ab plane and 14.3 along c, with a harmonic mean of 12.4.", "The mean plasma frequency is 4.32 eV for the majority spin and 2.11 eV for the minority spin, which add in squares. In these sums the two spins have 0.13 and 0.34 states per eV and atom, with root-mean-square velocities of 7.78 and 2.33 × 10⁵ m/s. With one relaxation time, the current's spin polarisation is 61%, in favour of the majority spin."]}, "run_times": {"this_property": ["r²SCAN single point with band energies, 6 runs (12 atoms, 726 k-points, spin-polarised): from 18 s (bands at 72 k-points) to 46 s (bands at 320 k-points) on 16 vCPUs (AMD EPYC), summing to 2.9 min.", "BoltzTraP2, band interpolation and Boltzmann transport, 3 runs (12 atoms, 20 bands): from 28 s (371 irreducible k-points) to 37 s (164 irreducible k-points) on 4 vCPUs (AMD EPYC), summing to 96 s.", "Together these used 53 vCPU-minutes."]}}